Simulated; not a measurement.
{"formula": "KSb", "space_group": "P2_1/c", "property": "refractive index and optical absorption", "method": {"name": "r²SCAN+rVV10 by independent particles, moved to HSE06's gap, without excitons, local fields, phonons or spin–orbit coupling", "program": "dft", "known_error": "In our tests on 54 crystals with direct gaps over 1.2 eV, it missed the refractive index measured below the gap by 3% on average, while Abbe numbers were about a quarter too high, and absorption near the edge was often only half the measured."}, "notes": ["If p, d or f levels of Sb form a band edge, spin–orbit coupling mixes them, which can brighten a weak or forbidden transition, though not one that parity forbids, and can shrink the spread between polarisations.", "The onsets share the error of HSE06's gap. In our tests on 150 semiconductors to which it gave 1 to 4 eV, HSE06 missed the measured gap by 0.3 eV on average, and was up to about 1 eV too narrow in ionic ones.", "Coordinates of k are in the reciprocal axes of the conventional cell.", "The remaining notes are on the crystal's structure and ground state.", "Without spin–orbit coupling, a narrow gap in r²SCAN+rVV10 of a compound of Sb, Te, Hg or Tl can be too wide as well as too narrow."], "caution": "Some of these results are doubtful; see the notes after them.", "values": {"refractive_index_at_long_wavelengths": 2.8, "electronic_permittivity": 7.84, "refractive_index_at_589_nm": 3.43, "refractive_index_at_589_nm_by_polarisation": {"at 6° from a": 3.08, "nearly perpendicular to the ab plane": 3.33, "along b": 3.84}, "birefringence_at_long_wavelengths": 0.462, "birefringence_at_589_nm": 0.758, "abbe_number": null, "onset_of_direct_absorption_at_1_per_μm_eV": 1.35, "onset_above_band_gap_eV": 0.12, "onset_of_direct_absorption_at_10_per_μm_eV": 1.95, "direct_absorption_at_589_nm_per_μm": 12, "efficiency_of_an_ideal_solar_cell_0.5_μm_thick_by_direct_absorption_percent": 30.3}, "structure": {"cell": {"a": 7.149, "b": 6.932, "c": 13.352, "beta": 115.02}, "sites": [["K", "4e", 0.2205, 0.0992, 0.3313], ["K", "4e", 0.2403, 0.6675, 0.5325], ["Sb", "4e", 0.3175, 0.1677, 0.6217], ["Sb", "4e", 0.3207, 0.5995, 0.2869]], "relaxed_in": "r²SCAN+rVV10", "starting_structure": "a measured one from the Crystallography Open Database"}, "ground_state": {"method": "r²SCAN+rVV10", "program": "dft", "energy_above_hull_meV_per_atom": 0, "magnetic_order": "none"}, "notes_on_the_results": {"notes": ["Every transition is moved up by 0.29 eV, which makes the least direct gap 1.25 eV, as in HSE06. The band gap in HSE06 is 1.23 eV, and without phonons nothing is absorbed between the two.", "The transition across r²SCAN+rVV10's least direct gap, at a point near k = (0.23, 0, −0.01), is weak: its Kane energy 2|p|²/m is 0.27 eV, as a mean over polarisations. The first transition at that point whose mean Kane energy is 1 eV or more lies 1.45 eV higher.", "Some polarisation reaches 1 per μm at 1.26 eV, and at 1.55 eV all of them do, a spread of 0.29 eV. The first polarisation lies perpendicular to the bc plane and the last at 14° from c, 77° apart.", "Up to 8 eV, the mean ε₂, smoothed, has peaks of 9.5 at 2.7 eV and 10 at 4.8 eV.", "Light of 589 nm lies above the direct gap, so the index there is the real part of a complex one, which we haven't tested and which can change fast with the wavelength. The mean index doesn't rise from 656 nm to 486, where it is 3.26 and 3.21, so it has no Abbe number.", "Sunlight (AM1.5G) offers 38.5 mA/cm² above the band gap of 1.23 eV, of which a film 500 nm thick on a mirror, with no reflection at its front, absorbs 35.3. With only the radiative loss of a perfect absorber with that gap, a film's efficiency would be 30.3%.", "Spin–orbit coupling, which is left out, narrows the least direct gap by 0.05 eV, and may move the onsets by as much.", "The remaining notes are on the crystal's structure and ground state.", "Learned potentials relaxed some other structures of this formula and put them higher, and DFT didn't calculate them, so one may still be lower."]}, "run_times": {"this_property": ["HSE06 single point with band energies (16 atoms, 24 k-points, bands at 6 k-points): 27 s on 32 vCPUs (AMD EPYC).", "r²SCAN+rVV10 single point with independent-particle optics, 2 runs (16 atoms, 60 k-points): 14 s (1 k-point for the optics, 28 empty bands) and 5.0 min (101 empty bands) on 16 vCPUs (AMD EPYC).", "Together these used 97 vCPU-minutes."]}}